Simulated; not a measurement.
{"formula": "Ag2MgF4", "space_group": "Cmmm", "property": "electronic permittivity and Born charges", "method": {"name": "HSE06 perturbation theory, with the ions held, on the structure from r²SCAN", "program": "dft", "known_error": "In our tests of HSE06 on 19 crystals without moments, the electronic permittivity was typically 2% from the measured one, and at worst 35% too low."}, "notes": ["The indices and the reflectance, at normal incidence, hold well below the gap and above the vibrations, and the polarisability is by Clausius and Mossotti's relation. A single permittivity is a mean over directions, and the single index and the reflectance follow from the mean electronic permittivity. The principal indices are listed lowest first, and the birefringence is their spread.", "Tensors have x along a and y in the plane of a and b, and a Born tensor is that of the atom at its site's listed position, with a row for each direction of the field. An element's sites are numbered in the structure's order.", "The structure's stability wasn't tested in HSE06.", "The remaining notes are on the crystal's structure and ground state.", "r²SCAN puts Cu's and Ag's filled d levels too high, so such a compound's gap is typically 1 to 2 eV too narrow, and can close."], "caution": "The crystal's structure or ground state is in some doubt; see the notes after the results.", "structure": {"cell": {"a": 7.576, "b": 9.608, "c": 3.04}, "sites": [["Ag", "4e", 0.25, 0.25, 0], ["Mg", "2c", 0.5, 0, 0.5], ["F", "4g", 0.3277, 0, 0], ["F", "4j", 0, 0.2948, 0.5]], "relaxed_in": "r²SCAN", "starting_structure": "a calculated one, made by putting other elements into a structure from the Materials Project or the Crystallography Open Database and relaxing it with the learned potential PET-OMat"}, "values": {"electronic_permittivity": 2.35, "refractive_index": 1.53, "principal_refractive_indices": [1.496, 1.535, 1.568], "birefringence": 0.073, "reflectance_below_the_gap": 0.044, "electronic_polarisability_Å3_per_formula_unit": 8.2, "electronic_permittivity_tensor": [[2.36, 0, 0], [0, 2.24, 0], [0, 0, 2.46]], "born_charges_e": [{"site": "Ag", "mean": 1.33, "tensor": [[1.52, -0.39, 0], [-0.38, 1.28, 0], [0, 0, 1.2]]}, {"site": "Mg", "mean": 1.94, "tensor": [[1.68, 0, 0], [0, 2.03, 0], [0, 0, 2.1]]}, {"site": "F1", "mean": -1.1, "tensor": [[-0.88, 0, 0], [0, -1.4, 0], [0, 0, -1.02]]}, {"site": "F2", "mean": -1.21, "tensor": [[-1.49, 0, 0], [0, -0.89, 0], [0, 0, -1.24]]}]}, "ground_state": {"method": "r²SCAN", "program": "dft", "energy_above_hull_meV_per_atom": 67, "magnetic_order": "none"}, "notes_on_the_results": {"notes": ["The remaining notes are on the crystal's structure and ground state.", "Another structure of this formula, one from Alexandria in space group I4/mmm, lies 30 meV per atom below the crystal."]}, "run_times": {"this_property": ["HSE06 single point (7 atoms, 40 k-points): 8 s on 16 vCPUs (AMD EPYC).", "HSE06 DFPT permittivity and Born charges with their ground state (7 atoms, 40 k-points, further k-points of its own for the field's response): 29 s on 16 vCPUs (AMD EPYC).", "Together these used 9.9 vCPU-minutes."]}}